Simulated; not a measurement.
{"formula": "Sr2In2Al", "space_group": "C2/m", "property": "electric field gradients and quadrupole couplings", "method": {"name": "r²SCAN", "program": "dft", "known_error": "In our tests on 74 crystals, 83 quadrupole couplings of various elements lay typically 10% from the measured ones, and within 25% four times in five, though small ones can be far off."}, "notes": ["The gradients are for atoms at rest. Vzz is the tensor's principal value of largest size. A coupling is the size of eQVzz/h, for the isotope's tabulated quadrupole moment Q (Stone, IAEA, INDC(NDS)-0833, 2021). A site's number counts its element's sites in the structure's order.", "Spin–orbit coupling is left out, which can move the gradients at and beside In. In our tests it moved some heavy elements' by next to nothing, and Bi's in Bi₂Se₃ by over half."], "caution": "Some of these results are doubtful; see the notes after them.", "values": {"sites": {"Sr1": {"Vzz_1e21_V_per_m2": 2.96, "asymmetry": 0.05, "isotope": "87Sr", "quadrupole_coupling_size_MHz": 21.8, "highest_NQR_line_MHz": 3.64}, "Sr2": {"Vzz_1e21_V_per_m2": 1.82, "asymmetry": 0.74, "isotope": "87Sr", "quadrupole_coupling_size_MHz": 13.5, "highest_NQR_line_MHz": 2.14}, "In1": {"Vzz_1e21_V_per_m2": 8.31, "asymmetry": 0.05, "isotope": "115In", "quadrupole_coupling_size_MHz": 155, "highest_NQR_line_MHz": 25.8}, "In2": {"Vzz_1e21_V_per_m2": -4.88, "asymmetry": 0.37, "isotope": "115In", "quadrupole_coupling_size_MHz": 91.2, "highest_NQR_line_MHz": 15.0}, "Al": {"Vzz_1e21_V_per_m2": 0.74, "asymmetry": 0.17, "Vzz_axis": "towards a neighbouring In", "isotope": "27Al", "quadrupole_coupling_size_MHz": 2.61, "highest_NQR_line_MHz": 0.779}}}, "structure": {"cell": {"a": 11.994, "b": 4.831, "c": 12.054, "beta": 117.94}, "sites": [["Sr", "4i", 0.0074, 0, 0.334], ["Sr", "4i", 0.1893, 0, 0.11], ["In", "4i", 0.3505, 0, 0.4453], ["In", "4i", 0.4833, 0, 0.1176], ["Al", "4i", 0.2846, 0, 0.6546]], "relaxed_in": "r²SCAN", "starting_structure": "a calculated one from the Alexandria database"}, "ground_state": {"method": "r²SCAN", "program": "dft", "energy_above_hull_meV_per_atom": 9, "magnetic_order": "none"}, "notes_on_the_results": {"notes": ["By Löwdin's projections, Al's p orbital along the axis of Vzz holds 0.71 electrons, and the two across it 0.75 each on average. These counts move charge from anions to cations, so they compare only between sites with like neighbours, and to about 0.03 electron. In our tests an imbalance of under 0.2 electron followed the gradient poorly.", "At Sr1, Sr2, In1 and In2, a coarser mesh of k-points may change the gradient by up to a quarter, or by 0.04 × 10²¹ V/m² where it is small."]}, "run_times": {"this_property": ["r²SCAN single point with electric field gradients, 2 runs (10 atoms): 20 s (756 k-points) and 35 s (1,512 k-points) on 16 vCPUs (AMD EPYC).", "r²SCAN single point (10 atoms, 300 k-points): 8 s on 16 vCPUs (AMD EPYC).", "Together these used 17 vCPU-minutes."]}}